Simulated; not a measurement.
{"formula": "Y8Sb3AsTe4", "space_group": "R-3m", "property": "relaxed structure and formation energy", "method": {"name": "r²SCAN+rVV10", "program": "dft"}, "notes": ["A learned potential took the relaxation's first steps, and DFT finished it. No distortion of lower symmetry was looked for, except any that an order of spins or orbitals brings, so the crystal may be unstable against one.", "The values with spin–orbit coupling rest on a further run, with no atom moved. All the others leave it out.", "The hull is built from a list of measured and predicted phases of these elements, in the same method. Most of those were relaxed by a learned potential and then loosely by DFT, which in a few left the potential's cell as it was.", "In our tests the cohesive energies of 22 transition metals missed by 0.4 eV per atom on average, and a compound carries its elements' errors in proportion.", "The states at the Fermi level are averaged over about 0.1 eV.", "A label such as Y1 counts that element's sites, in the structure's order.", "The formation energy is relative to hcp Y (ferromagnetic in r²SCAN+rVV10, unlike the real metal; the moments lower that metal by about 40 meV per Y atom), rhombohedral Sb, grey As and trigonal Te.", "Our list of phases has no other structure of this formula, so none was compared."], "structure": {"cell": {"a": 8.636, "c": 21.301}, "sites": [["Y", "6c", 0, 0, 0.2462], ["Y", "18h", 0.1608, 0.8392, 0.5768], ["Sb", "9d", 0.5, 0, 0.5], ["As", "3b", 0, 0, 0.5], ["Te", "3a", 0, 0, 0], ["Te", "9e", 0.5, 0, 0]], "relaxed_in": "r²SCAN+rVV10", "before_relaxation": {"source": "a calculated one from the Alexandria database", "space_group": "R-3m", "cell": {"a": 8.685, "c": 21.418}, "sites": [["Y", "6c", 0, 0, 0.2463], ["Y", "18h", 0.1602, 0.8398, 0.5767], ["Sb", "9d", 0.5, 0, 0.5], ["As", "3b", 0, 0, 0.5], ["Te", "3a", 0, 0, 0], ["Te", "9e", 0.5, 0, 0]]}}, "values": {"formation_energy_eV_per_atom": -1.58, "energy_above_hull_meV_per_atom": 12, "cohesive_energy_eV_per_atom": 5.09, "band_gap_eV": 0.0, "states_at_fermi_level_per_eV_per_atom": 0.41, "unenhanced_sommerfeld_coefficient_mJ_per_K2_per_mol_of_atoms": 0.96, "density_g_per_cm3": 6.02, "volume_Å3_per_atom": 28.66, "magnetic_order": "none", "formation_energy_with_spin_orbit_eV_per_atom": -1.576, "band_gap_with_spin_orbit_eV": 0.0, "states_at_fermi_level_with_spin_orbit_per_eV_per_atom": 0.41, "dimensions_of_bonding": 3, "is_polar": false, "nearest_neighbours_Å": {"Y–As": 2.91, "Y–Sb": 3.01, "Y–Te": 3.11}, "neighbours": {"Y1": "3 Sb at 3.01 Å and 3 Te at 3.11 Å", "Y2": "1 As at 2.91 Å, 2 Sb at 3.02 Å and 3 Te (2 at 3.11 and 1 at 3.21 Å) [YAsTe₃, with angles of 86, 88, 92 and 178°]", "Sb": "6 Y (2 at 3.01 and 4 at 3.02 Å) [octahedron, angles 85 to 95°]", "As": "6 Y at 2.91 Å [AsY₆ octahedron]", "Te1": "6 Y at 3.21 Å [TeY₆ octahedron]", "Te2": "6 Y at 3.11 Å [TeY₆ octahedron, angles 84 to 96°]"}, "lowest_mixture_of_other_formulas": [{"formula": "Y2SbTe", "space_group": "R-3m", "share_of_atoms": 0.75, "formation_energy_eV_per_atom": -1.527, "structure_is_by_analogy": true}, {"formula": "Y2AsTe", "space_group": "P6_3/mmc", "share_of_atoms": 0.25, "formation_energy_eV_per_atom": -1.787, "structure_is_by_analogy": true}], "energy_above_that_mixture_meV_per_atom": 12}, "notes_on_the_results": {"notes": ["Through its 3 Te, Y1 shares edges with 3 Y, and corners with 9 Y (Y–Te–Y 88 to 180°). Through its 1 As and 3 Te, Y2 shares edges with 5 Y, and corners with 10 Y (Y–As/Te–Y 88 to 180°). That count leaves out Sb.", "No lower state came from starting with parallel spins."], "on_the_method": {"known_error": "On compounds with a large volume per atom in our tests, it missed measured formation enthalpies by 0.06 eV per atom and volumes by 1.7% on average. Its competing phases and elements may have used any of our builds. Put on one zero, their energies agreed within 0.13 meV per atom in nine of ten, but about one magnetic run in fifty ended in another state."}}, "run_times": {"relaxation_and_ground_state": ["The learned potential PET-MAD, first guess at the structure, which DFT may not use (16 atoms): 11 s on 4 vCPUs (Intel Xeon).", "r²SCAN+rVV10 single point, 2 runs (16 atoms): 14 s (4×4×4 k-mesh, light settings) and 22 s (3×3×3 k-mesh, spin-polarised) on 4 vCPUs (AMD EPYC).", "r²SCAN+rVV10 single point, 3 runs (16 atoms): from 10 s (4×4×4 k-mesh, spin-polarised, light settings) to 24 s (8×8×8 k-mesh) on 16 vCPUs (AMD EPYC), summing to 44 s.", "r²SCAN+rVV10 relaxation (16 atoms, 108 k-points, 5 steps): 13 s on 16 vCPUs (AMD EPYC).", "r²SCAN+rVV10 single point with band energies (16 atoms, 5×5×5 k-mesh, bands at 65 k-points): 13 s on 16 vCPUs (AMD EPYC).", "r²SCAN+rVV10 single point with density of states (16 atoms, 50 k-points, 400-point k-mesh for the density of states): 12 s on 16 vCPUs (AMD EPYC).", "r²SCAN+rVV10+SOC single point with density of states (16 atoms, 50 k-points, 400-point k-mesh for the density of states): 40 s on 16 vCPUs (AMD EPYC).", "Together these used 36 vCPU-minutes."]}}